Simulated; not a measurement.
{"formula": "Sr2SmSbO6", "space_group": "P2_1/c", "property": "point defect", "of": {"defect": "O vacancy", "site": ["O", "4e", 0.1845, 0.0268, 0.2691]}, "method": {"name": "DD-RSH-CAM supercell at one k-point, with the atoms held where r²SCAN left them after a search in PBEsol, and corrected for its size", "program": "Our DFT code for the hybrid's energies, with VASP 6.6.1 for the search and the defect's orbitals, our DFT code for the band gap and the permittivities, and pydefect 0.10.1 for the correction", "known_error": "Seven anion vacancies' levels were 0.2 eV from measured ones on average. Those checks against measurement, and any on this hybrid's levels in the notes, took its energies from VASP, and weren't repeated with our DFT code's, which are used here."}, "notes": ["Charges from +2 to 0 were calculated, in a supercell of 80 atoms whose images lie 11.7 Å apart. There, at one mean-value k-point, away from Γ, VASP relaxed nine defect structures with PBEsol, and then, with r²SCAN, the best at each charge that the defect held. A relaxation stops, often at its first step in the second functional, once it is predicted to gain under 4 meV more in the first or 8 meV in the second, and that gain is counted. One that runs out of steps may have up to 50 meV left. The size correction (after Kumagai and Oba) uses a static permittivity of 15.8 to 18.6 by axis. Of three sites it is on the one that is lowest at a charge of +2, by 0.01 and 0.08 eV in PBEsol. Its other charges were started only there, and on another site its levels may differ.", "In our tests on nine oxides of Zn, Cd or main-group metals, DD-RSH-CAM's gap was always wider than the measured one, by 0.7 eV on average. So this gap may be too wide, and levels may lie nearer one edge or both than is given.", "The remaining notes are on the crystal's structure and ground state.", "Sm is calculated as trivalent, with its 4f electrons held in the core, so their moment and levels are left out. Its PAW file is pslibrary's, regenerated with an added f projector that was set by agreement with VASP.", "Sm's empty 4f level may really lie below the conduction band, and narrow the gap.", "The gap in r²SCAN is usually too narrow, unless a real 4f level lies inside it.", "The ground state's values with spin–orbit coupling are our DFT code's without it, plus the changes that VASP finds in r²SCAN, since our DFT code can't add it with our PAW files that hold 4f electrons in the core."], "caution": "Some of these results are doubtful; see the notes after them.", "structure": {"cell": {"a": 5.859, "b": 5.948, "c": 10.159, "beta": 124.89}, "sites": [["Sr", "4e", 0.2602, 0.0388, 0.7503], ["Sm", "2a", 0, 0, 0], ["Sb", "2d", 0.5, 0, 0.5], ["O", "4e", 0.1845, 0.0268, 0.2691], ["O", "4e", 0.2714, 0.6933, 0.0429], ["O", "4e", 0.3582, 0.2276, 0.0473]], "relaxed_in": "r²SCAN", "starting_structure": "a calculated one from the Materials Project"}, "values": {"host_band_gap_eV": 7.16, "stable_charges": [2, 0], "further_charges_may_be_stable": true, "transition_levels": [{"charges": "+2/0", "above_valence_band_eV": 3.99, "below_conduction_band_eV": 3.17}]}, "ground_state": {"method": "r²SCAN", "program": "our DFT code", "energy_above_hull_meV_per_atom": 0, "magnetic_order_without_4f_moments": "none"}, "notes_on_the_results": {"notes": ["VASP then ran DD-RSH-CAM on three of the defect's structures and on the perfect cell, with the atoms held. Those are the states that were stable in r²SCAN or might become so, and the hybrid hasn't tested any other charge. The valence-band top is the perfect cell's highest level, moved by r²SCAN's step from its k-point to the true top, and the gap of 7.2 eV is DD-RSH-CAM's by our DFT code. These values leave out spin–orbit coupling, which hardly changes the ground state's gap. The 4f electrons of Sm are held in the core, so any band edge, level or trapping that they would bring is left out. DD-RSH-CAM's share of exact exchange falls from 100% at short range to 27% at long range, which is the inverse of the crystal's electronic permittivity, and is half way between at 0.3 Å. Our DFT code then ran each of VASP's DD-RSH-CAM supercells again, with its own PAW files, starting from VASP's spins, and sought no other spin. The hybrid's energies and forces, the potentials for its size corrections and the perfect cell's levels are all our DFT code's. VASP's runs give only the shapes and heights of the defect's orbitals, which decide whether a state counts, and the atoms' shares of the spin.", "As the Fermi level rises through the gap, the defect's charge goes from +2 to 0. (+2/0) lies 3.99 eV above the valence-band top and 3.17 eV below the conduction-band bottom. It takes more than one electron at once, but there the charge +1 lies 0.01 eV higher, so near that a negative U isn't shown. No negative state was found to be stable in the gap.", "Counting from the valence-band top, the study from r²SCAN's energies, in HSE06's gap of 5.6 eV, has (+2/+1) at 2.80 eV; (+1/0) at 2.84 eV. That puts (+2/+1) 2.83 eV and (+1/0) 2.79 eV below HSE06's conduction-band bottom.", "At a charge of +2, its nearest Sb (at first 2.00 Å away) moves about 0.2 Å outwards, and its nearest Sm (at first 2.30 Å away) moves about 0.2 Å outwards. At a charge of 0, its nearest Sb (at first 2.00 Å away) moves about 0.15 Å inwards, and its nearest Sm (at first 2.30 Å away) moves about 0.1 Å outwards.", "At a charge of 0, DD-RSH-CAM leaves a force of 0.8 eV/Å, net of any in the perfect cell, on an atom, so that state might gain up to some tenths of an eV by relaxing.", "No run was made at a negative charge, since the search stops where PBEsol shows no level of the defect's own for more electrons, so such a state isn't ruled out.", "The remaining notes are on the crystal's structure and ground state.", "Learned potentials relaxed some other structures of this formula and put them higher, and DFT didn't calculate them, so one may still be lower."]}, "run_times": {"this_property": ["Our DFT code, r²SCAN DFPT permittivity and Born charges with their ground state (20 atoms, 36 k-points, 144-point k-mesh for the field's response in a reduced basis): 8.5 min on 4 vCPUs (AMD EPYC).", "Our DFT code, RPA@r²SCAN dielectric matrix at one q-point with its ground state (20 atoms, 2 k-points, 1,211 empty bands, 150 eV screening cutoff): 32 s on 16 vCPUs (AMD EPYC).", "Our DFT code, DD-RSH-CAM single point (20 atoms, 24 k-points): 74 s on 16 vCPUs (AMD EPYC).", "Our DFT code, DD-RSH-CAM's screened stand-in single point with band energies (20 atoms, 24 k-points, bands at 3 k-points): 3.2 min on 16 vCPUs (Intel Xeon).", "Our DFT code, r²SCAN single point (20 atoms, 36 k-points): 9 s on 4 vCPUs (Intel Xeon).", "Our DFT code, HSE06 single point with band energies (20 atoms, 24 k-points, bands at 3 k-points): 2.2 min on 16 vCPUs (Intel Xeon).", "Our DFT code, r²SCAN single point with band energies (20 atoms, 64 k-points, bands at 4 k-points): 31 s on 4 vCPUs (Intel Xeon).", "Our DFT code, r²SCAN DFPT Γ-point phonons, permittivity and Born charges with their ground state (20 atoms, 36 k-points, 144-point k-mesh for the field's response in a reduced basis): 7.5 min on 16 vCPUs (AMD EPYC).", "pydefect, finite-size charge corrections, 12 runs: 2 to 3 s each on 4 vCPUs, summing to 26 s.", "Our DFT code, DD-RSH-CAM single point of a supercell, 4 runs (1 k-point): from 9.6 min (80 atoms) to 18 min (79 atoms, spin-polarised) on 4 vCPUs (Intel Xeon), summing to 53 min.", "Its runs, timed or not, include those on the perfect crystal, and the semilocal search for the defect's structures."]}}